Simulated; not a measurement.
{"material": "amorphous SiO₂/largely crystalline HfO₂ with an oxide layer of 50% Ge and 50% Ho", "family": "dipole layers between amorphous silica and largely crystalline hafnia", "design": {"dopant": "Ho", "codopant": "Ge", "share": 50}, "added_cations_1e14_per_cm2": {"Ge": 3.63, "Ho": 3.63}, "method": "Learned potentials made this structure. NEP89 quenched the two films, and PET-MAD relaxed them, and then, with every mass set to 25 u, melted the middle of the stack at 5000 K, held it at 3200 K for 4.5 ps, cooled it to 1400 K in 9 ps and then to 100 K, and relaxed it. r²SCAN in our DFT code at 500 eV (PAW, Γ point, dipole correction) then relaxed it for up to 12 steps, towards 0.12 eV/Å. Atoms tagged 0 stayed where the potentials put them, and those tagged 2 moved as one body. The undoped stacks' and crystalline oxides' values were calculated beforehand in our DFT code, with the same PAW files. A threshold shift is the vacuum step of a blank, which is the same stack with a layer of HfO₂, less this stack's. The learned potential is poor for open 4f shells, so it melted Y in place of Ho, and only the DFT relaxation tells the two apart. There Ho is trivalent, with its 4f electrons held in the core, so their levels are left out of the gap.", "check_against_measurements": "This method missed its check: for six elements, differences between mean shifts were 0.32 V off, where 0.25 was allowed and predicting no change gives 0.44. That supports a large change's direction, and not its size. The other quantities are unchecked. No measured shift was compared for Ge. No measured shift was compared for Ho.", "limits": "There is no silicon channel, gate metal or fixed charge, and the layer was put at the interface by hand. The potentials have no explicit long-range electrostatics. PET-MAD's energies favour large dipoles more than r²SCAN's do, so it probably exaggerates differences between layers. The slab's free faces can set its gap. The melt's height is fixed by an assumed volume for each oxide, which the added thickness mostly repeats.", "note": "This is one small glass. Its step scatters from glass to glass by 0.6 to 1.2 V, depending on the layer, so only the mean of many is a prediction. A state's shares are as our DFT code divides it among the atoms, and another division would give other shares.", "caution": "Some of these results are doubtful; see the notes after them.", "zero_of_the_shifts": "The blank only adds HfO₂ to HfO₂, which should shift nothing, yet its vacuum step lies 0.26 ± 0.05 V from that of the stack with no layer, for an unknown cause. So the zero of these shifts is unsure by about that much, and those from the blank were mostly more negative than the measured ones. This layer's mean shift is negative from the blank and positive from the stack with no layer, so the calculation doesn't show which way it moves a threshold.", "threshold_shift_of_all_cells_V": {"mean": -0.225, "standard_error": 0.069, "cells": 126, "mean_from_the_stack_with_no_layer": 0.033}, "r2SCAN": {"vacuum_step_hafnia_less_silica_eV": -1.133, "slab_gap_eV": 4.094, "highest_filled_state_shares": {"Si": 0.01, "O": 0.96, "Hf": 0.03, "Ge": 0.0, "Ho": 0.01}, "lowest_empty_state_shares": {"Si": 0.06, "O": 0.6, "Hf": 0.07, "Ge": 0.16, "Ho": 0.11}, "threshold_shift_V": -0.375, "largest_force_left_eV_per_angstrom": 0.109, "dopants": {"Ge": {"effective_coordination_number": 4.16, "oxygen_bond_angstrom": 1.776, "share_of_its_oxygens_on_Si": 0.44, "share_of_its_oxygens_on_Hf": 0.31}, "Ho": {"effective_coordination_number": 5.72, "oxygen_bond_angstrom": 2.3, "share_of_its_oxygens_on_Si": 0.47, "share_of_its_oxygens_on_Hf": 0.42}}, "Si_O_Si_bridges": 39, "oxygens_on_one_Si": 18, "O_O_bonds": 0}, "structure_from_the_learned_potentials": {"cell_angstrom": [10.5, 10.5, 29.0], "elements": "Si O O O O O O Si O Si O O Si O Si Si O O O O O O O Si O Si Si Si O Si O O Si O Si O O O Si Si O O O O O O Si Si O O O O O O Si Si O O O O O Si Si O O O O Si O Si O Si O Hf Hf O Hf Hf Hf O O Hf Hf O O Hf Hf O Hf O O O O O O O Hf O Hf Hf O O O Hf O O O O O O Hf O O Hf O O O Hf O O O Hf O O O Hf O Hf O O O O O O O Hf Hf O Hf Hf O O O O O Ge Ho O O O O O Ge O Ge Ho O Ho O O O O Ho O O Ge", "tags": "0001010101010001011001101010100111000001011010011110001100101100101111101222212122212212112121222111122122112211111112222221122111212121122121111111111111111111111111", "positions_angstrom": [[4.192, 7.309, 6.173], [10.113, 2.678, 6.849], [5.676, 0.878, 5.051], [4.019, 5.522, 12.459], [7.445, 2.252, 6.557], [2.151, 6.51, 10.748], [2.158, 2.069, 6.328], [5.116, 9.06, 11.414], [2.629, 6.923, 5.946], [0.64, 3.02, 12.06], [1.363, 6.406, 8.274], [10.198, 5.926, 10.367], [7.486, 5.762, 8.508], [6.693, 7.176, 8.394], [5.198, 10.013, 5.87], [8.097, 0.379, 9.648], [8.448, 8.192, 6.307], [7.783, 5.072, 9.949], [0.095, 9.214, 12.556], [10.499, 6.681, 5.906], [5.989, 3.708, 5.183], [4.103, 2.376, 10.287], [8.686, 7.863, 11.285], [3.377, 1.341, 7.123], [4.513, 1.854, 16.576], [1.363, 6.176, 6.646], [9.186, 5.153, 16.544], [5.959, 2.256, 5.933], [4.727, 0.137, 11.748], [1.162, 3.162, 7.009], [6.44, 9.789, 6.891], [6.5, 6.93, 14.084], [0.884, 6.838, 9.782], [9.134, 10.455, 10.824], [8.837, 1.728, 7.154], [5.156, 6.067, 5.814], [8.263, 9.516, 8.71], [6.666, 4.734, 7.553], [5.213, 7.354, 9.011], [8.987, 5.139, 11.07], [4.788, 8.552, 5.267], [3.909, 8.081, 11.899], [4.684, 6.252, 10.065], [4.737, 2.256, 7.033], [6.608, 0.919, 10.142], [1.644, 3.34, 8.565], [6.424, 5.077, 5.959], [6.106, 2.235, 16.889], [9.694, 6.68, 16.863], [0.167, 1.929, 13.098], [6.83, 0.956, 17.581], [8.926, 6.031, 7.824], [8.643, 1.626, 8.761], [3.774, 10.405, 6.539], [5.352, 1.547, 11.024], [10.158, 8.734, 14.05], [4.245, 7.67, 7.771], [7.83, 5.786, 5.459], [5.267, 8.778, 9.83], [1.404, 4.589, 6.323], [0.392, 8.394, 10.014], [9.832, 8.998, 11.128], [8.938, 6.659, 6.314], [8.978, 0.225, 6.542], [9.765, 3.782, 11.541], [2.813, 1.052, 8.621], [8.692, 8.064, 14.002], [2.533, 2.324, 9.615], [1.519, 2.306, 10.866], [3.643, 6.592, 11.304], [6.695, 2.397, 15.373], [8.029, 9.513, 7.099], [9.25, 9.922, 18.139], [9.504, 1.461, 23.522], [4.256, 9.295, 22.421], [0.758, 7.856, 23.946], [6.005, 1.46, 23.523], [2.415, 0.756, 19.592], [9.504, 6.711, 23.521], [3.004, 9.252, 19.252], [2.506, 8.178, 22.129], [7.754, 9.298, 22.424], [2.506, 6.707, 23.518], [3.013, 0.6, 14.773], [0.752, 5.415, 23.888], [0.755, 4.044, 22.42], [9.332, 5.388, 19.798], [7.75, 5.417, 23.895], [1.123, 8.247, 18.958], [0.7, 9.781, 20.262], [7.756, 2.61, 23.948], [9.71, 7.363, 19.409], [6.006, 2.93, 22.133], [9.796, 1.707, 16.618], [7.757, 7.859, 23.949], [4.255, 7.856, 23.947], [7.754, 4.047, 22.422], [0.598, 4.391, 20.226], [7.917, 8.17, 18.615], [6.21, 0.298, 19.72], [7.879, 9.425, 20.289], [2.506, 2.928, 22.127], [4.253, 2.606, 23.947], [1.105, 6.391, 16.043], [7.75, 0.168, 23.897], [9.493, 0.208, 21.937], [2.702, 5.504, 15.104], [6.462, 8.72, 12.204], [0.758, 2.606, 23.946], [2.501, 0.203, 21.936], [2.541, 4.962, 19.69], [7.327, 6.307, 18.957], [9.916, 10.039, 15.04], [0.684, 3.084, 17.737], [9.39, 4.328, 18.006], [1.904, 6.832, 19.868], [6.43, 9.93, 14.834], [0.756, 9.294, 22.42], [9.504, 8.182, 22.133], [6.001, 0.207, 21.937], [0.752, 0.165, 23.89], [4.255, 4.045, 22.42], [2.502, 5.453, 21.935], [7.739, 1.519, 19.963], [4.386, 1.013, 19.737], [6.006, 6.708, 23.522], [5.999, 5.456, 21.935], [4.203, 8.019, 17.958], [0.414, 1.736, 19.342], [4.299, 5.912, 18.551], [4.256, 0.165, 23.892], [1.711, 5.038, 17.711], [6.006, 8.181, 22.133], [1.97, 0.529, 17.557], [9.493, 5.457, 21.936], [5.971, 4.838, 19.435], [9.434, 0.54, 19.896], [9.505, 2.932, 22.133], [2.506, 1.458, 23.52], [8.511, 0.169, 16.435], [4.255, 5.414, 23.891], [2.112, 7.738, 17.243], [7.738, 4.246, 20.329], [4.324, 4.16, 20.372], [5.889, 8.862, 18.906], [7.658, 7.481, 12.708], [6.666, 4.557, 14.127], [1.714, 4.031, 12.823], [5.312, 7.314, 16.399], [2.556, 2.964, 18.761], [1.89, 2.811, 16.139], [4.339, 9.612, 16.749], [3.124, 4.613, 13.659], [5.882, 3.583, 17.795], [3.344, 0.452, 16.496], [0.828, 1.336, 14.945], [7.7, 8.64, 16.624], [3.556, 4.034, 16.757], [0.768, 7.754, 14.635], [10.471, 4.622, 15.703], [5.854, 2.34, 12.345], [4.445, 3.708, 14.441], [5.184, 1.146, 14.094], [8.084, 5.633, 12.425], [7.777, 4.97, 15.827], [6.409, 8.236, 15.405]]}, "structure_after_r2SCAN": {"cell_angstrom": [10.5, 10.5, 29.0], "elements": "Si O O O O O O Si O Si O O Si O Si Si O O O O O O O Si O Si Si Si O Si O O Si O Si O O O Si Si O O O O O O Si Si O O O O O O Si Si O O O O O Si Si O O O O Si O Si O Si O Hf Hf O Hf Hf Hf O O Hf Hf O O Hf Hf O Hf O O O O O O O Hf O Hf Hf O O O Hf O O O O O O Hf O O Hf O O O Hf O O O Hf O O O Hf O Hf O O O O O O O Hf Hf O Hf Hf O O O O O Ge Ho O O O O O Ge O Ge Ho O Ho O O O O Ho O O Ge", "tags": "0001010101010001011001101010100111000001011010011110001100101100101111101222212122212212112121222111122122112211111112222221122111212121122121111111111111111111111111", "positions_angstrom": [[4.192, 7.309, 6.173], [10.113, 2.678, 6.849], [5.676, 0.878, 5.051], [3.933, 5.424, 12.405], [7.445, 2.252, 6.557], [2.14, 6.548, 10.732], [2.158, 2.069, 6.328], [5.104, 9.038, 11.383], [2.629, 6.923, 5.946], [0.522, 2.865, 11.951], [1.363, 6.406, 8.274], [10.231, 5.802, 10.388], [7.486, 5.762, 8.508], [6.693, 7.176, 8.394], [5.198, 10.013, 5.87], [8.074, 0.379, 9.641], [8.448, 8.192, 6.307], [7.774, 5.001, 9.89], [-0.02, 9.03, 12.468], [10.499, 6.681, 5.906], [5.989, 3.708, 5.183], [4.061, 2.386, 10.299], [8.578, 7.72, 11.139], [3.377, 1.341, 7.123], [4.299, 1.531, 16.313], [1.363, 6.176, 6.646], [8.928, 4.853, 16.246], [5.959, 2.256, 5.933], [4.712, 0.125, 11.701], [1.162, 3.162, 7.009], [6.44, 9.789, 6.891], [6.288, 6.74, 13.82], [0.85, 6.787, 9.777], [9.054, 10.386, 10.834], [8.837, 1.728, 7.154], [5.156, 6.067, 5.814], [8.263, 9.516, 8.71], [6.666, 4.734, 7.553], [5.213, 7.354, 9.011], [8.965, 5.02, 11.014], [4.788, 8.552, 5.267], [3.926, 8.045, 11.912], [4.698, 6.252, 10.076], [4.737, 2.256, 7.033], [6.58, 0.932, 10.096], [1.644, 3.34, 8.565], [6.424, 5.077, 5.959], [5.886, 1.924, 16.684], [9.456, 6.373, 16.61], [0.068, 1.754, 12.964], [6.579, 0.618, 17.354], [8.926, 6.031, 7.824], [8.643, 1.626, 8.761], [3.774, 10.405, 6.539], [5.335, 1.55, 10.985], [10.051, 8.429, 13.915], [4.245, 7.67, 7.771], [7.83, 5.786, 5.459], [5.217, 8.79, 9.795], [1.404, 4.589, 6.323], [0.284, 8.319, 9.93], [9.705, 8.886, 11.042], [8.938, 6.659, 6.314], [8.978, 0.225, 6.542], [9.658, 3.606, 11.409], [2.813, 1.052, 8.621], [8.586, 7.783, 13.871], [2.505, 2.303, 9.606], [1.443, 2.15, 10.791], [3.626, 6.569, 11.299], [6.501, 2.117, 15.19], [8.029, 9.513, 7.099], [8.986, 9.548, 17.876], [9.193, 1.042, 23.236], [3.945, 8.876, 22.135], [0.446, 7.436, 23.66], [5.694, 1.04, 23.237], [2.131, 0.366, 19.328], [9.193, 6.292, 23.235], [2.701, 8.87, 19.002], [2.195, 7.759, 21.843], [7.443, 8.878, 22.138], [2.194, 6.288, 23.232], [2.812, 0.333, 14.525], [0.441, 4.996, 23.602], [0.444, 3.625, 22.134], [9.019, 5.018, 19.519], [7.439, 4.998, 23.609], [0.787, 7.871, 18.674], [0.396, 9.385, 19.994], [7.445, 2.19, 23.662], [9.392, 6.992, 19.161], [5.694, 2.511, 21.847], [9.548, 1.38, 16.392], [7.445, 7.44, 23.663], [3.943, 7.437, 23.661], [7.443, 3.628, 22.136], [0.282, 3.993, 19.927], [7.623, 7.801, 18.338], [5.918, -0.082, 19.443], [7.58, 9.04, 20.01], [2.194, 2.508, 21.842], [3.942, 2.187, 23.661], [0.873, 6.025, 15.805], [7.439, -0.251, 23.611], [9.182, -0.211, 21.651], [2.552, 5.199, 14.989], [6.479, 8.687, 12.098], [0.446, 2.187, 23.66], [2.19, -0.216, 21.65], [2.232, 4.606, 19.435], [7.041, 5.949, 18.716], [9.804, 9.691, 14.943], [0.4, 2.735, 17.514], [9.122, 4.01, 17.701], [1.549, 6.464, 19.603], [6.145, 9.71, 14.644], [0.445, 8.875, 22.134], [9.193, 7.763, 21.847], [5.689, -0.212, 21.651], [0.441, -0.254, 23.604], [3.944, 3.626, 22.134], [2.191, 5.034, 21.649], [7.454, 1.124, 19.728], [4.096, 0.646, 19.456], [5.694, 6.289, 23.236], [5.688, 5.037, 21.649], [3.897, 7.652, 17.695], [0.144, 1.35, 19.098], [3.998, 5.558, 18.296], [3.944, -0.254, 23.606], [1.437, 4.682, 17.456], [5.695, 7.762, 21.847], [1.734, 0.192, 17.278], [9.182, 5.038, 21.65], [5.67, 4.507, 19.223], [9.149, 0.158, 19.632], [9.194, 2.513, 21.847], [2.194, 1.039, 23.234], [8.264, -0.169, 16.188], [3.944, 4.995, 23.605], [1.836, 7.392, 17.0], [7.438, 3.857, 20.045], [4.013, 3.79, 20.101], [5.591, 8.482, 18.646], [7.542, 7.305, 12.568], [6.432, 4.278, 13.83], [1.569, 3.95, 12.628], [5.017, 6.985, 16.123], [2.273, 2.62, 18.508], [1.629, 2.497, 15.923], [4.088, 9.267, 16.51], [2.987, 4.42, 13.498], [5.615, 3.25, 17.589], [3.129, 0.123, 16.244], [0.636, 0.998, 14.765], [7.4, 8.333, 16.366], [3.297, 3.678, 16.574], [0.663, 7.4, 14.386], [10.2, 4.326, 15.386], [5.844, 2.332, 12.308], [4.252, 3.424, 14.241], [4.969, 0.982, 13.956], [8.014, 5.475, 12.328], [7.511, 4.698, 15.542], [6.078, 7.99, 15.173]]}, "notes_on_the_results": {"known_limit": "Where our DFT code holds a lanthanide's 4f shell in the core, it uses pslibrary's PAW files with an added f projector. That projector was set by agreement with VASP, so a repeat in VASP isn't wholly independent. "}, "run_times": ["melt and quench of 2 cells with the learned potential PET-MAD, 64 runs (166 atoms): 2,345 to 5,804 s each on 4 vCPUs (AMD EPYC, Intel Xeon).", "r²SCAN relaxation in our DFT code, 127 runs (166 atoms): 104 to 1,293 s each on 16 vCPUs (AMD EPYC, Intel Xeon).", "HSE06 single point in our DFT code, 4 runs (166 atoms): 643 to 992 s each on 16 vCPUs (AMD EPYC)."]}